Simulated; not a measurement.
{"series": "AlN with n Mg on cation sites and n Zr on cation sites, in a cell of 48 formula units, with the dopants in quasi-random arrangement 2, stress-free", "what_changes": "the number n", "about": "These values are gathered from the members' own records, and the series may have further members that aren't given here. A pair of members is compared in the methods that have both. The methods disagree on it if two put it in opposite orders, each by more than any stated margin, and it's otherwise too close to tell if one is within that margin. Signs are counted likewise. A percentage is null where the mean size is within the margin. Agreement between methods doesn't show that they're right.", "quantities": [{"quantity": "the rock salt phase's energy over the wurtzite phase's, in meV per formula unit", "methods_and_checks": ["DFT, from structures that the learned potential PET-MAD proposed. Each semilocal functional has its own relaxations, and any other method is a single point on those of r²SCAN+rVV10. Rock salt's cations are always quasi-random. The nearest checks against measurements follow, for r²SCAN+rVV10. The dopant's share past which rock salt is lower than wurtzite, against where it first appears in films: 33% off on 4 values (mark 25%). This missed our marks. It's 49% against 35 to 40% in AlScN, 37% against 58% in ZnMgO, and 19% against 30% in AlCrN."], "members": [{"member": "n = 0 (Al48N48)", "r²SCAN+rVV10": 300.9, "r²SCAN": 342.2, "PBEsol": 208.7, "LDA": 194.0, "HSE06": 290.4, "RPA@r²SCAN": 313.4}, {"member": "n = 6 (Al36Mg6Zr6N48)", "r²SCAN+rVV10": 217.1, "r²SCAN": 259.3, "PBEsol": 131.7, "LDA": 117.8, "HSE06": 211.4}, {"member": "n = 12 (Al24Mg12Zr12N48)", "r²SCAN+rVV10": 42.2, "r²SCAN": 85.5, "PBEsol": -21.4, "LDA": -40.4, "HSE06": 48.0}], "agreement": {"margin": 2.0, "all methods": {"on_each_member's_sign": {"agree": 2, "disagree": 1}, "on_each_pair's_order": {"agree": 3, "disagree": 0}}, "r²SCAN against r²SCAN+rVV10": {"on_each_member's_sign": {"agree": 3, "disagree": 0}, "on_each_pair's_order": {"agree": 3, "disagree": 0}, "mean_difference": 42.3, "mean_absolute_difference_as_percent_of_the_mean_size": 22.6, "mean_absolute_difference_in_changes_between_members_as_percent_of_their_mean_size": 0.8}, "PBEsol against r²SCAN+rVV10": {"on_each_member's_sign": {"agree": 2, "disagree": 1}, "on_each_pair's_order": {"agree": 3, "disagree": 0}, "mean_difference": -80.4, "mean_absolute_difference_as_percent_of_the_mean_size": 43.1, "mean_absolute_difference_in_changes_between_members_as_percent_of_their_mean_size": 11.1}, "LDA against r²SCAN+rVV10": {"on_each_member's_sign": {"agree": 2, "disagree": 1}, "on_each_pair's_order": {"agree": 3, "disagree": 0}, "mean_difference": -96.3, "mean_absolute_difference_as_percent_of_the_mean_size": 51.6, "mean_absolute_difference_in_changes_between_members_as_percent_of_their_mean_size": 9.4}, "HSE06 against r²SCAN+rVV10": {"on_each_member's_sign": {"agree": 3, "disagree": 0}, "on_each_pair's_order": {"agree": 3, "disagree": 0}, "mean_difference": -3.47, "mean_absolute_difference_as_percent_of_the_mean_size": 3.9, "mean_absolute_difference_in_changes_between_members_as_percent_of_their_mean_size": 6.3}}}, {"quantity": "the wurtzite phase's gap, in eV", "methods_and_checks": ["DFT, from structures that the learned potential PET-MAD proposed. Each semilocal functional has its own relaxations, and any other method is a single point on those of r²SCAN+rVV10. The gap counts a defect's level. The nearest checks against measurements follow. The HSE06 gap, against AlScN, AlBN, AlYN and ZnMgO films: 12% off on 13 values (mark 10%); the changes are 39% off; 7 of 8 go the right way. This missed our marks."], "members": [{"member": "n = 0 (Al48N48)", "r²SCAN+rVV10": 4.89, "r²SCAN": 4.9, "PBEsol": 4.11, "LDA": 4.42, "HSE06": 5.63, "G₀W₀@r²SCAN": 6.42}, {"member": "n = 6 (Al36Mg6Zr6N48)", "r²SCAN+rVV10": 2.9, "r²SCAN": 2.92, "PBEsol": 2.5, "LDA": 2.47, "HSE06": 3.72}, {"member": "n = 12 (Al24Mg12Zr12N48)", "r²SCAN+rVV10": 1.94, "r²SCAN": 1.97, "PBEsol": 1.58, "LDA": 1.5, "HSE06": 2.69}], "agreement": {"margin": 0.03, "all methods": {"on_each_member's_sign": {"agree": 3, "disagree": 0}, "on_each_pair's_order": {"agree": 3, "disagree": 0}}, "r²SCAN against r²SCAN+rVV10": {"on_each_member's_sign": {"agree": 3, "disagree": 0}, "on_each_pair's_order": {"agree": 3, "disagree": 0}, "mean_difference": 0.02, "mean_absolute_difference_as_percent_of_the_mean_size": 0.6, "mean_absolute_difference_in_changes_between_members_as_percent_of_their_mean_size": 0.7}, "PBEsol against r²SCAN+rVV10": {"on_each_member's_sign": {"agree": 3, "disagree": 0}, "on_each_pair's_order": {"agree": 3, "disagree": 0}, "mean_difference": -0.513, "mean_absolute_difference_as_percent_of_the_mean_size": 15.8, "mean_absolute_difference_in_changes_between_members_as_percent_of_their_mean_size": 14.2}, "LDA against r²SCAN+rVV10": {"on_each_member's_sign": {"agree": 3, "disagree": 0}, "on_each_pair's_order": {"agree": 3, "disagree": 0}, "mean_difference": -0.447, "mean_absolute_difference_as_percent_of_the_mean_size": 13.8, "mean_absolute_difference_in_changes_between_members_as_percent_of_their_mean_size": 1.4}, "HSE06 against r²SCAN+rVV10": {"on_each_member's_sign": {"agree": 3, "disagree": 0}, "on_each_pair's_order": {"agree": 3, "disagree": 0}, "mean_difference": 0.77, "mean_absolute_difference_as_percent_of_the_mean_size": 23.7, "mean_absolute_difference_in_changes_between_members_as_percent_of_their_mean_size": 2.7}}}, {"quantity": "the barrier to uniform reversal by the layered hexagonal structure, in meV per formula unit", "methods_and_checks": ["DFT, from structures that the learned potential PET-MAD proposed. Each semilocal functional has its own relaxations, and any other method is a single point on those of r²SCAN+rVV10. A barrier is its top over the starting state, so it leaves out the larger climb from any lower structure on the way. Barriers have no measured values. The nearest checks against measurements follow, for r²SCAN+rVV10. The steepest slope of a uniform reversal's energy against its polarisation, in stress-free cells, against alloy films' coercive fields: 4.0 times as large on 9 values (mark 50%). This missed our marks. In clamped AlScN it's 6 times. Films switch by nuclei and moving walls. That slope's relative changes, against those of coercive fields: the changes are 39% off; 12 of 14 go the right way. This met our marks."], "members": [{"member": "n = 0 (Al48N48)", "r²SCAN+rVV10": 226.2, "r²SCAN": 234.8, "PBEsol": 194.5, "LDA": 194.1, "HSE06": 223.6, "RPA@r²SCAN": 243.0}, {"member": "n = 6 (Al36Mg6Zr6N48)", "r²SCAN+rVV10": 129.7, "r²SCAN": 138.4, "PBEsol": 99.0, "LDA": 95.6, "HSE06": 125.7}, {"member": "n = 12 (Al24Mg12Zr12N48)", "r²SCAN+rVV10": 45.8, "r²SCAN": 53.3, "PBEsol": 24.0, "LDA": 19.9, "HSE06": 43.0}], "agreement": {"margin": 2.0, "all methods": {"on_each_member's_sign": {"agree": 3, "disagree": 0}, "on_each_pair's_order": {"agree": 3, "disagree": 0}}, "r²SCAN against r²SCAN+rVV10": {"on_each_member's_sign": {"agree": 3, "disagree": 0}, "on_each_pair's_order": {"agree": 3, "disagree": 0}, "mean_difference": 8.27, "mean_absolute_difference_as_percent_of_the_mean_size": 6.2, "mean_absolute_difference_in_changes_between_members_as_percent_of_their_mean_size": 0.7}, "PBEsol against r²SCAN+rVV10": {"on_each_member's_sign": {"agree": 3, "disagree": 0}, "on_each_pair's_order": {"agree": 3, "disagree": 0}, "mean_difference": -28.1, "mean_absolute_difference_as_percent_of_the_mean_size": 21.0, "mean_absolute_difference_in_changes_between_members_as_percent_of_their_mean_size": 5.5}, "LDA against r²SCAN+rVV10": {"on_each_member's_sign": {"agree": 3, "disagree": 0}, "on_each_pair's_order": {"agree": 3, "disagree": 0}, "mean_difference": -30.7, "mean_absolute_difference_as_percent_of_the_mean_size": 22.9, "mean_absolute_difference_in_changes_between_members_as_percent_of_their_mean_size": 4.5}, "HSE06 against r²SCAN+rVV10": {"on_each_member's_sign": {"agree": 3, "disagree": 0}, "on_each_pair's_order": {"agree": 3, "disagree": 0}, "mean_difference": -3.13, "mean_absolute_difference_as_percent_of_the_mean_size": 2.3, "mean_absolute_difference_in_changes_between_members_as_percent_of_their_mean_size": 0.8}}}, {"quantity": "the barrier on the lowest free path found, in meV per formula unit", "methods_and_checks": ["DFT, from structures that the learned potential PET-MAD proposed. Each semilocal functional has its own relaxations, and any other method is a single point on those of r²SCAN+rVV10. A barrier is its top over the starting state, so it leaves out the larger climb from any lower structure on the way. On a free path the rows of atoms needn't reverse in step, so its barrier depends on the cell's size. The main method is r²SCAN+rVV10. The other methods have only the saddle that is highest in the main one. Barriers have no measured values. The nearest checks against measurements follow, for r²SCAN+rVV10. The steepest slope of a uniform reversal's energy against its polarisation, in stress-free cells, against alloy films' coercive fields: 4.0 times as large on 9 values (mark 50%). This missed our marks. In clamped AlScN it's 6 times. Films switch by nuclei and moving walls. That slope's relative changes, against those of coercive fields: the changes are 39% off; 12 of 14 go the right way. This met our marks."], "members": [{"member": "n = 0 (Al48N48)", "r²SCAN+rVV10": 95.0, "r²SCAN": 91.4, "PBEsol": 92.5, "LDA": 96.0, "HSE06": 92.0}, {"member": "n = 6 (Al36Mg6Zr6N48)", "r²SCAN+rVV10": 67.0, "r²SCAN": 65.1, "PBEsol": 64.1, "LDA": 65.8, "HSE06": 64.2}, {"member": "n = 12 (Al24Mg12Zr12N48)", "note": "Its own record lists a doubt. In PBEsol and LDA no saddle was found near the free path's top, so it has no value there.", "r²SCAN+rVV10": 28.3, "r²SCAN": 34.7, "HSE06": 25.3}], "agreement": {"margin": 2.0, "all methods": {"on_each_member's_sign": {"agree": 3, "disagree": 0}, "on_each_pair's_order": {"agree": 3, "disagree": 0}}, "r²SCAN against r²SCAN+rVV10": {"on_each_member's_sign": {"agree": 3, "disagree": 0}, "on_each_pair's_order": {"agree": 3, "disagree": 0}, "mean_difference": 0.3, "mean_absolute_difference_as_percent_of_the_mean_size": 6.3, "mean_absolute_difference_in_changes_between_members_as_percent_of_their_mean_size": 15.0}, "HSE06 against r²SCAN+rVV10": {"on_each_member's_sign": {"agree": 3, "disagree": 0}, "on_each_pair's_order": {"agree": 3, "disagree": 0}, "mean_difference": -2.93, "mean_absolute_difference_as_percent_of_the_mean_size": 4.6, "mean_absolute_difference_in_changes_between_members_as_percent_of_their_mean_size": 0.3}, "PBEsol against r²SCAN+rVV10": {"on_each_member's_sign": {"agree": 2, "disagree": 0}, "on_each_pair's_order": {"agree": 1, "disagree": 0}, "mean_difference": -2.7, "mean_absolute_difference_as_percent_of_the_mean_size": 3.3, "mean_absolute_difference_in_changes_between_members_as_percent_of_their_mean_size": 1.4}, "LDA against r²SCAN+rVV10": {"on_each_member's_sign": {"agree": 2, "disagree": 0}, "on_each_pair's_order": {"agree": 1, "disagree": 0}, "mean_difference": -0.1, "mean_absolute_difference_as_percent_of_the_mean_size": 1.4, "mean_absolute_difference_in_changes_between_members_as_percent_of_their_mean_size": 7.9}}}, {"quantity": "the polarisation that reverses by the layered hexagonal structure, in μC/cm²", "methods_and_checks": ["DFT, from structures that the learned potential PET-MAD proposed. Each semilocal functional has its own relaxations, and any other method is a single point on those of r²SCAN+rVV10. The nearest checks against measurements follow, for r²SCAN+rVV10. The polarisation, against the remanent one of AlScN, AlBN, AlYN, AlGdN, GaScN and ZnMgO films: 7% off on 15 values (mark 10%); the changes are 37% off; 6 of 6 go the right way. This met our marks."], "members": [{"member": "n = 0 (Al48N48)", "r²SCAN+rVV10": 135.0, "r²SCAN": 134.7, "PBEsol": 133.8, "LDA": 136.0}, {"member": "n = 6 (Al36Mg6Zr6N48)", "r²SCAN+rVV10": 118.5, "r²SCAN": 118.6, "PBEsol": 117.2, "LDA": 118.3}, {"member": "n = 12 (Al24Mg12Zr12N48)", "r²SCAN+rVV10": 93.6, "r²SCAN": 95.7, "PBEsol": 87.6, "LDA": 85.3}], "agreement": {"margin": 0.3, "all methods": {"on_each_member's_sign": {"agree": 3, "disagree": 0}, "on_each_pair's_order": {"agree": 3, "disagree": 0}}, "r²SCAN against r²SCAN+rVV10": {"on_each_member's_sign": {"agree": 3, "disagree": 0}, "on_each_pair's_order": {"agree": 3, "disagree": 0}, "mean_difference": 0.633, "mean_absolute_difference_as_percent_of_the_mean_size": 0.7, "mean_absolute_difference_in_changes_between_members_as_percent_of_their_mean_size": 5.8}, "PBEsol against r²SCAN+rVV10": {"on_each_member's_sign": {"agree": 3, "disagree": 0}, "on_each_pair's_order": {"agree": 3, "disagree": 0}, "mean_difference": -2.83, "mean_absolute_difference_as_percent_of_the_mean_size": 2.4, "mean_absolute_difference_in_changes_between_members_as_percent_of_their_mean_size": 11.6}, "LDA against r²SCAN+rVV10": {"on_each_member's_sign": {"agree": 3, "disagree": 0}, "on_each_pair's_order": {"agree": 3, "disagree": 0}, "mean_difference": -2.5, "mean_absolute_difference_as_percent_of_the_mean_size": 2.7, "mean_absolute_difference_in_changes_between_members_as_percent_of_their_mean_size": 22.5}}}]}